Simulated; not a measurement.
{"formula": "Mg2FeRh5B2", "space_group": "P4/mbm", "property": "electric field gradients and quadrupole couplings", "method": {"name": "r²SCAN", "program": "dft", "known_error": "In our tests on 74 crystals, none a known magnet or with a U, 83 quadrupole couplings lay typically 10% from the measured ones, but small ones can be far off, and in four salts with nearly degenerate d orbitals Fe's Mössbauer splittings were mostly 1.6 to 3 times too large."}, "notes": ["The gradients are for atoms at rest. Vzz is the tensor's principal value of largest size. A coupling is the size of eQVzz/h, for the isotope's tabulated quadrupole moment Q (Stone, IAEA, INDC(NDS)-0833, 2021). A site's number counts its element's sites in the structure's order.", "The remaining notes are on the crystal's structure and ground state.", "r²SCAN can give a metal moments that are too large, or that the real one lacks, and can choose the wrong order."], "caution": "Some of these results are doubtful; see the notes after them.", "values": {"sites": {"Mg": {"Vzz_1e21_V_per_m2": -0.4, "asymmetry": 0.01, "isotope": "25Mg", "quadrupole_coupling_size_MHz": 1.93, "highest_NQR_line_MHz": 0.579}, "Fe": {"Vzz_1e21_V_per_m2": -2.44, "asymmetry": 0.48}, "Rh1": {"Vzz_1e21_V_per_m2": -5.06, "asymmetry": 0.55}, "Rh2": {"Vzz_1e21_V_per_m2": -1.71, "asymmetry": 0.33}, "B": {"Vzz_1e21_V_per_m2": 0.31, "asymmetry": 0.38, "Vzz_axis": "at right angles to c", "isotope": "11B", "quadrupole_coupling_size_MHz": 0.307, "highest_NQR_line_MHz": 0.157}}}, "structure": {"cell": {"a": 9.322, "c": 2.909}, "sites": [["Mg", "4g", 0.1763, 0.6763, 0], ["Fe", "2a", 0, 0, 0], ["Rh", "2c", 0, 0.5, 0.5], ["Rh", "8j", 0.0708, 0.2152, 0.5], ["B", "4g", 0.3741, 0.8741, 0]], "relaxed_in": "r²SCAN", "starting_structure": "a calculated one from the Alexandria database"}, "ground_state": {"method": "r²SCAN", "program": "dft", "energy_above_hull_meV_per_atom": 0, "magnetic_order": "antiferromagnetic", "kind_of_order_is_decided_in_this_method": false}, "notes_on_the_results": {"notes": ["By Löwdin's projections, B's p orbital along the axis of Vzz holds 0.89 electrons, and the two across it 0.87 each on average. These counts move charge from anions to cations, so they compare only between sites with like neighbours, and to about 0.03 electron. In our tests an imbalance of under 0.2 electron followed the gradient poorly.", "At Mg, Fe, Rh1 and Rh2, a coarser mesh of k-points may change the gradient by up to a quarter, or by 0.04 × 10²¹ V/m² where it is small.", "The gradients are those of the magnetic state, whose order, uneven filling of the orbitals or slight distortion can give a site a gradient or an asymmetry that the structure's symmetry forbids. Where it makes a site's atoms differ, the largest is given. Vzz runs from −1.71 to −1.54 at Rh2. An NQR line leaves out the hyperfine field of that order, which would split it.", "The remaining notes are on the crystal's structure and ground state.", "The magnetic order is undecided, since the lowest states are too close to rank with confidence."]}, "run_times": {"this_property": ["r²SCAN single point with electric field gradients, 2 runs (40 atoms, spin-polarised): 2.2 min (126 k-points) and 2.8 min (198 k-points) on 16 vCPUs (Intel Xeon).", "r²SCAN single point (40 atoms, 176 k-points, spin-polarised): 3.0 min on 16 vCPUs (Intel Xeon).", "Together these used 2.1 vCPU-hours."]}}